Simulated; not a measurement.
{"formula": "Cs3Np3SnSe8", "space_group": "R-3m", "property": "electric field gradients and quadrupole couplings", "method": {"name": "r²SCAN+rVV10", "program": "dft", "known_error": "In our tests on 74 crystals, none a known magnet or with a U, 83 quadrupole couplings lay typically 10% from the measured ones, but small ones can be far off, and in four salts with nearly degenerate d orbitals Fe's Mössbauer splittings were mostly 1.6 to 3 times too large."}, "notes": ["The gradients are for atoms at rest. Vzz is the tensor's principal value of largest size. A coupling is the size of eQVzz/h, for the isotope's tabulated quadrupole moment Q (Stone, IAEA, INDC(NDS)-0833, 2021). A site's number counts its element's sites in the structure's order.", "Spin–orbit coupling is left out, which can move the gradients at and beside Np and Sn. In our tests it moved some heavy elements' by next to nothing, and Bi's in Bi₂Se₃ by over half.", "The gradients are those of the magnetic state, whose order, uneven filling of the orbitals or slight distortion can give a site a gradient or an asymmetry that the structure's symmetry forbids. Where it makes a site's atoms differ, the largest is given. An NQR line leaves out the hyperfine field of that order, which would split it.", "The remaining notes are on the crystal's structure and ground state.", "A partly filled 5f shell has several states in r²SCAN, and a calculation can end in one that is up to 0.1 eV per atom above the lowest, with another gap and another ranking of the magnetic orders.", "The ground state's moments on neptunium are the spins alone, without the orbital moments that spin–orbit coupling brings. The real moments on neptunium, and their order, may be quite different, or they may vanish.", "r²SCAN+rVV10 can give a metal moments that are too large, or that the real one lacks, and can choose the wrong order."], "caution": "Some of these results are doubtful; see the notes after them.", "structure": {"cell": {"a": 8.492, "c": 25.162}, "sites": [["Cs", "9d", 0.5, 0, 0.5], ["Np", "9e", 0.5, 0, 0], ["Sn", "3a", 0, 0, 0], ["Se", "6c", 0, 0, 0.2708], ["Se", "18h", 0.1686, 0.8314, 0.6059]], "relaxed_in": "r²SCAN+rVV10", "starting_structure": "a calculated one from the Alexandria database"}, "values": {"sites": {"Cs": {"Vzz_1e21_V_per_m2": -12.5, "asymmetry": 0.53, "Vzz_axis": "along c", "isotope": "133Cs", "quadrupole_coupling_size_MHz": 1.03, "highest_NQR_line_MHz": 0.215}, "Np": {"Vzz_1e21_V_per_m2": null}, "Sn": {"Vzz_1e21_V_per_m2": -1.05, "asymmetry": 0.0}, "Se1": {"Vzz_1e21_V_per_m2": -0.03}, "Se2": {"Vzz_1e21_V_per_m2": 15.3, "asymmetry": 0.03}}}, "ground_state": {"method": "r²SCAN+rVV10", "program": "dft", "energy_above_hull_meV_per_atom": 32, "magnetic_order": "ferromagnetic", "kind_of_order_is_decided_in_this_method": false}, "notes_on_the_results": {"notes": ["In 10²¹ V/m², Vzz comes out as +16.7 (asymmetry 0.58) at Np. That isn't given as a value, since the f shell may be partly filled, and this calculation can't be relied on for which of its orbitals are filled.", "At Sn, Se1 and Se2, a coarser mesh of k-points may change the gradient by up to a quarter, or by 0.04 × 10²¹ V/m² where it is small.", "At Se1 the asymmetry comes out as 0.00. Only Vzz is given as a value, and it shows only that the gradient is near zero, since in a metal so small a one may be mostly the k-mesh's noise.", "The remaining notes are on the crystal's structure and ground state.", "The magnetic order is undecided, since the lowest states are too close to rank with confidence.", "The ground state's Fermi level lies about 0.5 eV below a gap of about 0.7 eV, with 2 holes between them for every 15 atoms. r²SCAN puts the filled 5f levels of neptunium too high and the empty ones too low, which can close a gap, and then makes its magnetic order unreliable."]}, "run_times": {"this_property": ["r²SCAN+rVV10 single point with electric field gradients, 2 runs (15 atoms, spin-polarised): 1.9 min (200 k-points) and 3.8 min (432 k-points) on 16 vCPUs (Intel Xeon)."]}}